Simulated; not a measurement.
{"formula": "Zr6CoRh5", "space_group": "Immm", "property": "relaxed structure and formation energy", "method": {"name": "r²SCAN", "program": "dft", "known_error": "On magnetic metals in our tests, it missed measured formation enthalpies by 0.08 eV per atom and volumes by 2% on average. Its competing phases and elements may have used any of our builds. Put on one zero, their energies agreed within 0.13 meV per atom in nine of ten, but about one magnetic run in fifty ended in another state."}, "notes": ["A learned potential took the relaxation's first steps, and DFT finished it. No distortion of lower symmetry was looked for, except any that an order of spins or orbitals brings, so the crystal may be unstable against one.", "The hull is built from a list of measured and predicted phases of these elements, in the same method. Most of those were relaxed by a learned potential and then loosely by DFT, which in a few left the potential's cell as it was.", "In our tests the cohesive energies of 22 transition metals missed by 0.4 eV per atom on average, and a compound carries its elements' errors in proportion.", "The states at the Fermi level are averaged over about 0.1 eV.", "A label such as Zr1 counts that element's sites, in the structure's order.", "The formation energy is relative to ω-Zr (lower in r²SCAN than its usual form), ferromagnetic fcc Co (lower in r²SCAN than its usual form) and fcc Rh.", "Our list of phases has no other structure of this formula, so none was compared.", "r²SCAN puts the magnetic metals Cr, Fe and Co too low in energy beside many of their compounds, so one that has been made can seem unstable, most of all where that element is among its competing phases. In our tests, the formation energies of CoSb, Co₂P, Zr₂Co, HfCo₂, FeGe, FeSi and Cr₃Si lay about 0.1 to 0.2 eV per atom above measured ones, but those of Pt's alloys with Cr or Fe (CrPt₃, FePt, FePt₃ and Fe₃Pt) lay about as far below.", "r²SCAN can give a metal moments that are too large, or that the real one lacks, and can choose the wrong order."], "values": {"formation_energy_eV_per_atom": -0.716, "energy_above_hull_meV_per_atom": 63, "cohesive_energy_eV_per_atom": 6.22, "band_gap_eV": 0.0, "states_at_fermi_level_per_eV_per_atom": 0.8, "unenhanced_sommerfeld_coefficient_mJ_per_K2_per_mol_of_atoms": 1.89, "density_g_per_cm3": 8.84, "volume_Å3_per_atom": 17.55, "magnetic_order": "antiferromagnetic", "kind_of_order_is_decided_in_this_method": true, "net_moment_μB_per_formula_unit": 0.0, "dimensions_of_bonding": 3, "is_polar": false, "nearest_neighbours_Å": {"Zr–Rh": 2.78, "Zr–Co": 2.82}, "neighbours": {"Zr1": "6 Rh (2 at 2.78, 2 at 2.83 and 2 at 2.93 Å), 2 Co at 2.82 Å and 6 Zr (1 at 3.24 and 5 at 3.27 Å)", "Zr2": "7 Rh at 2.78 to 2.93 Å, 1 Co at 2.82 Å and 6 Zr at 3.25 to 3.32 Å", "Co": "8 Zr at 2.82 Å and 6 Rh (4 at 3.23 and 2 at 3.25 Å)", "Rh1": "8 Zr (4 at 2.82 and 4 at 2.83 Å), 2 Co at 3.25 Å and 4 Rh at 3.36 Å", "Rh2": "8 Zr (2 at 2.78, 4 at 2.83 and 2 at 2.93 Å), 2 Co at 3.23 Å and 4 Rh (2 at 3.26 and 2 at 3.27 Å)", "Rh3": "8 Zr (2 at 2.78, 4 at 2.83 and 2 at 2.93 Å) and 6 Rh (2 at 3.26, 2 at 3.27 and 2 at 3.36 Å)"}, "lowest_mixture_of_other_formulas": [{"formula": "ZrRh", "space_group": "Pnma", "share_of_atoms": 0.833, "formation_energy_eV_per_atom": -0.871, "structure_is_from": "the Materials Project"}, {"formula": "ZrCo", "space_group": "Pm-3m", "share_of_atoms": 0.167, "formation_energy_eV_per_atom": -0.318, "structure_is_from": "the Materials Project"}], "energy_above_that_mixture_meV_per_atom": 63}, "structure": {"cell": {"a": 4.623, "b": 6.51, "c": 13.992}, "sites": [["Zr", "4g", 0, 0.2492, 0], ["Zr", "8l", 0, 0.2502, 0.3351], ["Co", "2b", 0, 0.5, 0.5], ["Rh", "2c", 0.5, 0.5, 0], ["Rh", "4i", 0, 0, 0.1613], ["Rh", "4j", 0.5, 0, 0.3262]], "relaxed_in": "r²SCAN", "before_relaxation": {"source": "a calculated one from the Alexandria database", "space_group": "Immm", "cell": {"a": 4.649, "b": 6.567, "c": 13.93}, "sites": [["Zr", "4g", 0, 0.2441, 0], ["Zr", "8l", 0, 0.2531, 0.336], ["Co", "2b", 0, 0.5, 0.5], ["Rh", "2c", 0.5, 0.5, 0], ["Rh", "4i", 0, 0, 0.1699], ["Rh", "4j", 0.5, 0, 0.3333]]}}, "run_times": {"relaxation_and_ground_state": ["The learned potential PET-OMat, first guess at the structure, which DFT may not use (12 atoms): 14 s on 4 vCPUs (AMD EPYC).", "r²SCAN single point, 2 runs (12 atoms): 16 s (240 k-points, light settings) and 21 s (48 k-points, spin-polarised) on 4 vCPUs (AMD EPYC).", "r²SCAN single point, 11 runs (spin-polarised): from 11 s (12 atoms, 240 k-points, light settings) to 1.9 min (48 atoms, 108 k-points, light settings) on 16 vCPUs, summing to 6.6 min.", "r²SCAN relaxation, 3 runs (spin-polarised): from 48 s (12 atoms, 192 k-points, 10 steps) to 2.0 min (24 atoms, 240 k-points, 5 steps) on 16 vCPUs (AMD EPYC), summing to 4.2 min.", "r²SCAN single point with band energies (24 atoms, 240 k-points, bands at 115 k-points, spin-polarised): 88 s on 16 vCPUs (AMD EPYC).", "Together these used 3.3 vCPU-hours."]}}